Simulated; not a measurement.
{"formula": "Rb2GeS3", "space_group": "C2/m", "property": "refractive index and optical absorption", "method": {"name": "r²SCAN+rVV10 by independent particles, moved to HSE06's gap, without excitons, local fields, phonons or spin–orbit coupling", "program": "dft", "known_error": "In our tests on 54 crystals with direct gaps over 1.2 eV, it missed the refractive index measured below the gap by 3% on average, while Abbe numbers were about a quarter too high, and absorption near the edge was often only half the measured."}, "notes": ["The onsets share the error of HSE06's gap. In our tests on 150 semiconductors to which it gave 1 to 4 eV, HSE06 missed the measured gap by 0.3 eV on average, and was up to about 1 eV too narrow in ionic ones.", "Coordinates of k are in the reciprocal axes of the conventional cell.", "The remaining notes are on the crystal's structure and ground state.", "The gap in r²SCAN+rVV10 is typically 20 to 30% too narrow, by our tests."], "caution": "The crystal's structure or ground state is in some doubt; see the notes after the results.", "values": {"refractive_index_at_long_wavelengths": 1.94, "electronic_permittivity": 3.78, "refractive_index_at_589_nm": 2.01, "refractive_index_at_589_nm_by_polarisation": {"along b": 1.93, "at 9° from a": 2.04, "nearly perpendicular to the ab plane": 2.05}, "birefringence_at_long_wavelengths": 0.107, "birefringence_at_589_nm": 0.124, "abbe_number": 21, "onset_of_direct_absorption_at_1_per_μm_eV": 3.78, "onset_above_band_gap_eV": 0.39, "onset_of_direct_absorption_at_10_per_μm_eV": 4.38, "direct_absorption_at_589_nm_per_μm": 0, "efficiency_of_an_ideal_solar_cell_0.5_μm_thick_by_direct_absorption_percent": 0.4}, "structure": {"cell": {"a": 13.324, "b": 6.865, "c": 9.578, "beta": 124.86}, "sites": [["Rb", "4i", 0.082, 0, 0.3626], ["Rb", "4i", 0.3058, 0, 0.1844], ["Ge", "4i", 0.3805, 0, 0.8144], ["S", "4g", 0, 0.2552, 0], ["S", "4i", 0.2035, 0, 0.774], ["S", "4i", 0.3874, 0, 0.5948]], "relaxed_in": "r²SCAN+rVV10", "starting_structure": "a calculated one from the Alexandria database"}, "ground_state": {"method": "r²SCAN+rVV10", "program": "dft", "energy_above_hull_meV_per_atom": 0, "magnetic_order": "none"}, "notes_on_the_results": {"notes": ["Every transition is moved up by 0.76 eV, which makes the least direct gap 3.48 eV, as in HSE06. The band gap in HSE06 is 3.39 eV, and without phonons nothing is absorbed between the two.", "The transition across r²SCAN+rVV10's least direct gap, at the zone-boundary point k = (1, 0, −0.5), is forbidden or nearly so: its Kane energy 2|p|²/m is under 0.01 eV. The first transition at that point whose mean Kane energy is 1 eV or more lies 1.95 eV higher.", "Direct absorption that is under 1 per μm, but can still matter in a thick piece, begins at the least direct gap of 3.48 eV.", "Some polarisation reaches 1 per μm at 3.75 eV, and at 3.98 eV all of them do, a spread of 0.23 eV. The first polarisation lies along b and the last at 55° from c, 90° apart.", "Up to 10 eV, the mean ε₂, smoothed by 0.1 eV, has peaks of 3.4 at 5.4 eV, 7.6 at 7.5 eV and 5.9 at 8.5 eV.", "The remaining notes are on the crystal's structure and ground state.", "The crystal's relaxation began in space group P-1 with 12 atoms in the primitive cell, and ended within 0.03 Å of the higher symmetry of space group C2/m.", "Learned potentials relaxed some other structures of this formula and put them higher, and DFT didn't calculate them, so one may still be lower."]}, "run_times": {"this_property": ["HSE06 single point with band energies (12 atoms, 36 k-points, bands at 7 k-points): 41 s on 16 vCPUs (Intel Xeon).", "r²SCAN+rVV10 single point with independent-particle optics (12 atoms, 48 k-points, 114 bands, k·p interpolation between the k-points): 35 s on 16 vCPUs (Intel Xeon).", "r²SCAN+rVV10 single point with independent-particle optics (12 atoms, 48 k-points, 1 k-point for the optics, 27 empty bands): 18 s on 16 vCPUs (Intel Xeon).", "Together these used 25 vCPU-minutes."]}}